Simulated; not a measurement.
{"formula": "Tl2CeNp2S6", "space_group": "C2/m", "property": "orbital make-up of the electronic states", "method": {"name": "r²SCAN+rVV10, with Löwdin's projections of the states", "program": "our DFT code", "known_error": "In our tests on 61 crystals, our DFT code and VASP agreed within 0.05 eV on a centre and 1 point on a share nine times in ten, but another choice of orbitals often changes a share by 10 to 60% of itself, and typically moves a centre by 0.1 eV, or by 0.3 for an early metal's d and 0.7 for a metal's p."}, "notes": ["Our DFT code projects the states on free atoms' orbitals, made orthogonal by Löwdin's method, and our own script averages over energy, so counts and shares are approximate.", "A shell's centre is the mean energy of the middle 80% of its filled states, over all its element's atoms, and its marks are the means around their 10% and 90% points. Its count includes its share of the bonds, so a formally empty shell has one too.", "Energies are from the valence-band top, and states are counted down to −12 eV, or −17 for Tl 6s, Tl 6p, Ce 5d, Np 6d and S 3p. A shell may have gaps between its marks, so its centre is a mean and needn't be a level. Weight in a distant band can pull a mark far out, and the centre too.", "In reality the 5f states of Np are much changed by spin–orbit coupling and by correlation, which are left out, so their figures are only a rough guide.", "The shares of the highest filled and the lowest empty state are means over any states that are degenerate with them. Those within 0.3 eV can differ, since a flatter band nearby can outweigh that state.", "The rest of the states lies in shells that aren't named, such as most elements' outer s, or in no orbital, as between the atoms. Most metals' empty p shells aren't projected on, so their neighbours' counts and shares take in part of that weight.", "The d shells of Ce and Np are wide enough to take in part of the neighbours' states, so their weight in the filled states can be too high.", "These states are calculated without spin–orbit coupling, which would split Ce 4f and Tl 6p, and could mix or swap the make-up of the band edges.", "The remaining notes are on the crystal's structure and ground state.", "r²SCAN leaves the 4f electron of trivalent Ce at the Fermi level, which can make an insulator a metal. A partly filled 4f shell has several states in r²SCAN, and a calculation can end in one that is up to 0.1 eV per atom above the lowest.", "A partly filled 5f shell has several states in r²SCAN, and a calculation can end in one that is up to 0.1 eV per atom above the lowest, with another gap and another ranking of the magnetic orders.", "The ground state's moments on neptunium are the spins alone, without the orbital moments that spin–orbit coupling brings. The real moments on neptunium, and their order, may be quite different, or they may vanish.", "r²SCAN puts the filled 5f levels of neptunium too high and the empty ones too low, so the real gap may be much wider than r²SCAN's.", "With spin–orbit coupling a gap in r²SCAN+rVV10 is usually too narrow, so it needn't be nearer the real one than the gap without.", "r²SCAN+rVV10 can choose the wrong magnetic order, or give one to a crystal that really has none."], "caution": "The crystal's structure or ground state is in some doubt; see the notes after the results.", "values": {"filled_shells": {"Tl 6s": {"electrons_per_atom": 1.9, "centre_eV": -4.74, "lower_mark_eV": -6.1, "upper_mark_eV": -1.6}, "Tl 6p": {"electrons_per_atom": 0.9, "centre_eV": null, "lower_mark_eV": null, "upper_mark_eV": -2.2}, "Ce 5d": {"electrons_per_atom": 2.0, "centre_eV": null, "lower_mark_eV": null, "upper_mark_eV": -1.7}, "Ce 4f": {"electrons_per_atom": 1.1, "centre_eV": -0.9, "lower_mark_eV": -2.7, "upper_mark_eV": -0.1}, "Np 6d": {"electrons_per_atom": 2.0, "centre_eV": null, "lower_mark_eV": null, "upper_mark_eV": -2.0}, "Np 5f": {"electrons_per_atom": 4.1, "centre_eV": -0.64, "lower_mark_eV": -2.3, "upper_mark_eV": -0.1}, "S 3p": {"electrons_per_atom": 4.5, "centre_eV": -2.81, "lower_mark_eV": -4.1, "upper_mark_eV": -1.8}}, "shares_within_0.3_eV_of_the_valence_band_top_percent": {"Np 5f": 65, "Ce 4f": 19, "S 3p": 10, "Np 6d": 2, "Ce 5d": 2, "Tl 6p": 1, "the rest": 1}, "shares_within_0.3_eV_of_the_conduction_band_bottom_percent": {"Ce 4f": 75, "Np 5f": 11, "S 3p": 7, "Np 6d": 4, "Tl 6p": 1, "Ce 5d": 1, "the rest": 1}, "shares_of_the_highest_filled_state_percent": {"Np 5f": 68, "S 3p": 15, "Ce 4f": 7, "Ce 5d": 5, "Np 6d": 2, "Tl 6s": 1, "the rest": 2}, "shares_of_the_lowest_empty_state_percent": {"Ce 4f": 87, "Np 6d": 6, "Np 5f": 2, "S 3p": 2, "Tl 6p": 2, "the rest": 1}, "other_spins_edge_below_the_valence_band_top_eV": 1.05, "other_spins_edge_above_the_conduction_band_bottom_eV": 0.78, "top_and_bottom_have_opposite_spins": false}, "structure": {"cell": {"a": 7.071, "b": 12.246, "c": 7.745, "beta": 107.69}, "sites": [["Tl", "4g", 0, 0.1676, 0], ["Ce", "2c", 0, 0, 0.5], ["Np", "4h", 0, 0.3342, 0.5], ["S", "4i", 0.265, 0, 0.3005], ["S", "8j", 0.2317, 0.168, 0.6982]], "relaxed_in": "r²SCAN+rVV10", "starting_structure": "a calculated one from the Alexandria database"}, "ground_state": {"method": "r²SCAN+rVV10", "program": "our DFT code", "energy_above_hull_meV_per_atom": 67, "magnetic_order": "ferromagnetic", "kind_of_order_is_decided_in_this_method": false}, "notes_on_the_results": {"notes": ["Part of Tl 6p lies far down, among the s bands, which pull its lower mark down to −12.4 eV, and can pull its centre too, which comes out at −4.54 eV, so neither is given as a value.", "Part of Ce 5d lies far down, among the s bands, which pull its lower mark down to −12.3 eV, and can pull its centre too, which comes out at −4.13 eV, so neither is given as a value.", "Part of Np 6d lies far down, among the s bands, which pull its lower mark down to −12.6 eV, and can pull its centre too, which comes out at −4.54 eV, so neither is given as a value.", "The remaining notes are on the crystal's structure and ground state.", "The magnetic order is undecided, since the lowest states are too close to rank with confidence."]}, "run_times": {"this_property": ["Our DFT code, r²SCAN+rVV10 single point with density of states (11 atoms, 100 k-points, 800-point k-mesh for the density of states, spin-polarised): 3.1 min on 16 vCPUs (Intel Xeon)."]}}